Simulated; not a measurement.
{"formula": "AlSbI6", "space_group": "C2/m", "property": "orbital make-up of the electronic states", "method": {"name": "r²SCAN+rVV10, with Löwdin's projections of the states", "program": "our DFT code", "known_error": "In our tests on 61 crystals, our DFT code and VASP agreed within 0.05 eV on a centre and 1 point on a share nine times in ten, but another choice of orbitals often changes a share by 10 to 60% of itself, and typically moves a centre by 0.1 eV, or by 0.3 for an early metal's d and 0.7 for a metal's p."}, "notes": ["Our DFT code projects the states on free atoms' orbitals, made orthogonal by Löwdin's method, and our own script averages over energy, so counts and shares are approximate.", "A shell's centre is the mean energy of the middle 80% of its filled states, over all its element's atoms, and its marks are the means around their 10% and 90% points. Its count includes its share of the bonds, so a formally empty shell has one too.", "Energies are from the valence-band top, and states are counted down to −17 eV. A shell may have gaps between its marks, so its centre is a mean and needn't be a level. Weight in a distant band can pull a mark far out, and the centre too.", "The shares of the highest filled and the lowest empty state are means over any states that are degenerate with them. Those within 0.3 eV can differ, since a flatter band nearby can outweigh that state.", "The rest of the states lies in shells that aren't named, such as most elements' outer s, or in no orbital, as between the atoms.", "These states are calculated without spin–orbit coupling, which would split I 5p and Sb 5p.", "The remaining notes are on the crystal's structure and ground state.", "In a crystal of molecules, the gap in r²SCAN+rVV10 was typically 35 to 45% narrower than by G₀W₀ in our tests.", "With spin–orbit coupling a gap in r²SCAN+rVV10 is usually too narrow, so it needn't be nearer the real one than the gap without."], "structure": {"cell": {"a": 15.704, "b": 13.087, "c": 7.286, "beta": 115.61}, "sites": [["Al", "4i", 0.2034, 0, 0.369], ["Sb", "4g", 0, 0.199, 0], ["I", "4i", 0.1473, 0, 0.9805], ["I", "4i", 0.378, 0, 0.5551], ["I", "8j", 0.1165, 0.3339, 0.9314], ["I", "8j", 0.1307, 0.1593, 0.4605]], "relaxed_in": "r²SCAN+rVV10", "starting_structure": "a measured one from the Crystallography Open Database"}, "values": {"filled_shells": {"Al 3p": {"electrons_per_atom": 1.7, "centre_eV": null, "lower_mark_eV": null, "upper_mark_eV": -1.8}, "Sb 5s": {"electrons_per_atom": 1.9, "centre_eV": -8.04, "lower_mark_eV": -12.5, "upper_mark_eV": -1.0}, "Sb 5p": {"electrons_per_atom": 2.5, "centre_eV": null, "lower_mark_eV": null, "upper_mark_eV": -1.4}, "I 5p": {"electrons_per_atom": 5.2, "centre_eV": -1.56, "lower_mark_eV": -3.6, "upper_mark_eV": -0.3}}, "shares_within_0.3_eV_of_the_valence_band_top_percent": {"I 5p": 92, "Sb 5s": 4, "Sb 5p": 2, "Al 3p": 1, "the rest": 1}, "shares_within_0.3_eV_of_the_conduction_band_bottom_percent": {"Sb 5p": 55, "I 5p": 31, "Al 3p": 5, "the rest": 9}, "shares_of_the_highest_filled_state_percent": {"I 5p": 91, "Sb 5s": 5, "Sb 5p": 2, "Al 3p": 1, "the rest": 1}, "shares_of_the_lowest_empty_state_percent": {"Sb 5p": 55, "I 5p": 26, "Al 3p": 9, "the rest": 10}}, "ground_state": {"method": "r²SCAN+rVV10", "program": "our DFT code", "energy_above_hull_meV_per_atom": 5, "magnetic_order": "none"}, "notes_on_the_results": {"notes": ["Part of Al 3p lies far down, among the s bands, which pull its lower mark down to −12.3 eV, and can pull its centre too, which comes out at −5.51 eV, so neither is given as a value.", "Part of Sb 5p lies far down, among the s bands, which pull its lower mark down to −9.3 eV, and can pull its centre too, which comes out at −3.42 eV, so neither is given as a value."]}, "run_times": {"this_property": ["Our DFT code, r²SCAN+rVV10 single point with density of states (16 atoms, 36 k-points, 324-point k-mesh for the density of states): 79 s on 16 vCPUs (AMD EPYC)."]}}